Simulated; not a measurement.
{"formula": "Cu3Ag", "space_group": "Pm-3m", "property": "optical response and colour of a metal", "method": {"name": "r²SCAN", "program": "dft", "known_error": "In our tests on 21 metals, its reflectance near 633 nm missed the measured one by 4 percentage points in the median, but by 19 to 28 in copper, TiN and AuAl₂, and in an earlier test by 38 in VN."}, "notes": ["The spectrum is that of independent particles, without local fields or spin–orbit coupling. The free electrons' damping isn't calculated, but taken as 0.1 eV. The transitions between bands are smeared by 0.1 eV, and their lifetimes, which would smooth peaks and dips, are left out.", "A reflectance is a flat surface's at normal incidence, and the colour is that of its mirror reflection in daylight. They and ε are means over polarisations. The film is free-standing and has that mean ε, and the sunlight is AM1.5G. The sphere is far smaller than the wavelength, and a value for a range is a mean over photon energy.", "r²SCAN puts the filled d bands of Cu and Ag too high, so any transitions from them begin too low, in a true metal by some tenths of an eV.", "The lowest plasmon is taken as the first energy at which ε₁ rises through zero with an ε₂ under 2, or under 5 if that zero is sharp. The strongest peak of energy loss can lie far higher. Over 8 eV ε₁ often grazes zero, so the plasmon can be many eV wide, and another zero could have counted. Its energy hasn't been tested against measurement."], "caution": "The crystal's structure or ground state is in some doubt; see the notes after the results.", "structure": {"cell": {"a": 3.727}, "sites": [["Cu", "3c", 0, 0.5, 0.5], ["Ag", "1a", 0, 0, 0]], "relaxed_in": "r²SCAN", "starting_structure": "an ordered model of a disordered alloy, made by putting other elements into a structure from the Materials Project or the Crystallography Open Database and relaxing it with the learned potential PET-OMat"}, "values": {"unscreened_plasma_energy_of_free_electrons_eV": 8.52, "lowest_plasmon_eV": 8.99, "interband_onset_eV": null, "reflectance_percent": {"450 nm": 56, "550 nm": 66, "633 nm": 76, "650 nm": 80}, "permittivity_at_633_nm": {"ε1": -10, "ε2": 5.8}, "interband_ε2": {"0.5 eV": 19, "0.75 eV": 5.2, "1 eV": 1.9, "1.25 eV": 0.81, "1.5 eV": 0.41, "2 eV": 5.4, "3 eV": 6.0, "5 eV": 4.9}, "plasmonic_quality_−ε1/ε2_at_633_nm": 1.7, "colour_CIELAB": {"L*": 85, "a*": 2, "b*": 9, "C*": 10}, "sunlight_absorbed_by_an_opaque_piece_percent": 18, "daylight_through_a_10_nm_film_percent": 44, "absorption_of_a_small_sphere_in_water_um2_per_um3": {"400 to 700 nm": 31, "700 to 1350 nm": 0.73}, "mean_interband_ε2_from_800_to_2500_nm": 3.7}, "ground_state": {"method": "r²SCAN", "program": "dft", "energy_above_hull_meV_per_atom": 101, "magnetic_order": "none"}, "notes_on_the_results": {"notes": ["With the transitions between bands, the lowest plasmon lies at 8.99 eV, where the mean ε₁ rises through zero and ε₂, with the free electrons' part, is 1.9.", "Up to 8 eV, the mean ε₂ of the transitions between bands has a local peak of 6.9 at 4.3 eV. It is already over 1 at 0.3 eV, the lowest energy that is looked at, so no onset is given. But it falls under 1 higher up. Counting only energies below 5 eV, it stays there longest from 1.19 eV, and that stretch ends at 1.71 eV. A clear window, in which it stays under 1 just above the plasmon, is looked for only where the plasmon lies under 5 eV.", "The absorption of a small sphere of it in water has no strong, clear peak between 0.5 and 5 eV, but rises to 105 μm² per μm³ by 5 eV. The sphere's plasmon needs ε₁ near −3.5 and a small ε₂.", "The remaining notes are on the crystal's structure and ground state.", "Another structure of this formula, one from OQMD in space group P4/nmm, lies 43 meV per atom below the crystal."]}, "run_times": {"this_property": ["r²SCAN single point with independent-particle optics (4 atoms, 1,024 k-points, 18 empty bands): 2.1 min on 4 vCPUs (AMD EPYC)."]}}